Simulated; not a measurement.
{"formula": "NbFe2Pd6", "space_group": "C2/m", "property": "electric field gradients and quadrupole couplings", "method": {"name": "r²SCAN", "program": "our DFT code", "known_error": "In our tests on 74 crystals, none a known magnet or with a U, 83 quadrupole couplings lay typically 10% from the measured ones, but small ones can be far off, and in four salts with nearly degenerate d orbitals Fe's Mössbauer splittings were mostly 1.6 to 3 times too large."}, "notes": ["The gradients are for atoms at rest. Vzz is the tensor's principal value of largest size. A coupling is the size of eQVzz/h, for the isotope's tabulated quadrupole moment Q (Stone, IAEA, INDC(NDS)-0833, 2021). A site's number counts its element's sites in the structure's order.", "The gradients are those of the magnetic state, whose order, uneven filling of the orbitals or slight distortion can give a site a gradient or an asymmetry that the structure's symmetry forbids. Where it makes a site's atoms differ, the largest is given. An NQR line leaves out the hyperfine field of that order, which would split it.", "The remaining notes are on the crystal's structure and ground state.", "r²SCAN puts the magnetic metals Cr, Fe and Co too low in energy beside many of their compounds, so one that has been made can seem unstable, most of all where that element is among its competing phases.", "r²SCAN can give a metal moments that are too large, or that the real one lacks, and can choose the wrong order."], "caution": "Some of these results are doubtful; see the notes after them.", "structure": {"cell": {"a": 8.937, "b": 3.737, "c": 8.327, "beta": 108.48}, "sites": [["Nb", "2a", 0, 0, 0], ["Fe", "4i", -0.0009, 0, 0.3423], ["Pd", "4i", 0.3365, 0, 0.1152], ["Pd", "4i", 0.3397, 0, 0.7749], ["Pd", "4i", 0.3391, 0, 0.4482]], "relaxed_in": "r²SCAN", "starting_structure": "a calculated one from the Alexandria database"}, "values": {"sites": {"Nb": {"Vzz_1e21_V_per_m2": -2.7, "asymmetry": 0.8, "Vzz_axis": "along b", "isotope": "93Nb", "quadrupole_coupling_size_MHz": 20.9, "highest_NQR_line_MHz": 3.29}, "Fe": {"Vzz_1e21_V_per_m2": -2.62, "asymmetry": 0.42}, "Pd1": {"Vzz_1e21_V_per_m2": -4.23, "asymmetry": 0.79, "isotope": "105Pd", "quadrupole_coupling_size_MHz": 67.5, "highest_NQR_line_MHz": 18.5}, "Pd2": {"Vzz_1e21_V_per_m2": 5.56, "asymmetry": 0.99, "isotope": "105Pd", "quadrupole_coupling_size_MHz": 88.8, "highest_NQR_line_MHz": 23.5}, "Pd3": {"Vzz_1e21_V_per_m2": 3.98, "asymmetry": 0.37, "isotope": "105Pd", "quadrupole_coupling_size_MHz": 63.4, "highest_NQR_line_MHz": 18.6}}}, "ground_state": {"method": "r²SCAN", "program": "our DFT code", "energy_above_hull_meV_per_atom": 35, "magnetic_order": "ferromagnetic"}, "notes_on_the_results": {"notes": ["By Löwdin's projections, Nb's d orbitals hold 4.15 electrons, and dxy + dx²−y² − (dxz + dyz)/2 − dz² is +0.07, with z along the axis of Vzz. These counts move charge from anions to cations, so they compare only between sites with like neighbours, and to about 0.03 electron. A positive imbalance makes Vzz more positive, but uneven p orbitals, which aren't counted, often outweigh it.", "The gradient at Pd1, Pd2 and Pd3 is what is left of large parts that cancel. In our repeats of gradients over 0.3 × 10²¹ V/m² that passed our other checks, our DFT code's and VASP's sizes differed by over a quarter at 3 of 36 sites of Pd and 12 of 55 of Pt.", "At Fe, Pd1, Pd2 and Pd3, a coarser mesh of k-points may change the gradient by up to a quarter, or by 0.04 × 10²¹ V/m² where it is small.", "Where the asymmetry is near 1, Vzz's sign and axis say little."]}, "run_times": {"this_property": ["Our DFT code, r²SCAN single point with electric field gradients, 2 runs (9 atoms, spin-polarised): 63 s (1,512 k-points) and 3.0 min (3,000 k-points) on 16 vCPUs (AMD EPYC).", "Our DFT code, r²SCAN single point (9 atoms, 784 k-points, spin-polarised): 72 s on 16 vCPUs (AMD EPYC).", "Together these used 85 vCPU-minutes."]}}